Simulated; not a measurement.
{"formula": "AlNb(PO4)2(SO4)", "space_group": "Cc", "property": "effective masses", "method": {"name": "r²SCAN without spin–orbit coupling or phonons, as the bare bands' conductivity masses, averaged over each edge's carriers at 300 K", "program": "The DFT code and BoltzTraP2 26.3.1"}, "notes": ["A carrier's mass is the harmonic mean over directions.", "The distance to the next band is the least at one k-point, among the states within 0.1 eV of the edge.", "Values are capped at 50 mₑ. A heavier mass is only rough, and the interpolation's noise can make it far too light.", "Coordinates of k are in the reciprocal axes of the conventional cell.", "The remaining notes are on the crystal's structure and ground state.", "In a wide-gap oxide of Ti, V, Nb, Ta, Mo or W, the gap in r²SCAN is typically 0 to 15% below the measured edge of absorption, by our tests."], "caution": "Some of these results are doubtful; see the notes after them.", "structure": {"cell": {"a": 14.722, "b": 8.479, "c": 8.765, "beta": 124.47}, "sites": [["Al", "4a", -0.0026, 0.2478, -0.002], ["Nb", "4a", 0.2176, 0.2592, 0.6487], ["P", "4a", 0.0933, 0.4697, 0.8117], ["P", "4a", 0.4683, 0.4089, 0.8061], ["S", "4a", 0.2544, 0.1172, 0.3186], ["O", "4a", 0.03, 0.3687, 0.8588], ["O", "4a", 0.0249, 0.424, 0.1487], ["O", "4a", 0.0722, 0.1715, 0.4751], ["O", "4a", 0.1521, 0.1809, 0.1623], ["O", "4a", 0.1691, 0.3624, 0.7813], ["O", "4a", 0.1816, 0.4327, 0.4846], ["O", "4a", 0.2637, 0.1347, 0.4945], ["O", "4a", 0.2588, 0.0573, 0.7973], ["O", "4a", 0.3463, 0.1906, 0.3277], ["O", "4a", 0.3689, 0.3286, 0.7967], ["O", "4a", 0.4701, 0.4187, 0.3423], ["O", "4a", 0.4607, 0.3735, 0.6314]], "relaxed_in": "r²SCAN", "starting_structure": "a calculated one from the Materials Project"}, "values": {"electron_mass_mₑ": 4.0, "electron_masses_by_direction_mₑ": {"along c": 2.4, "along b": 3.0, "normal to the bc plane": "over 50"}, "electron_density_of_states_mass_mₑ": 5.2, "effective_density_of_conduction_states_at_300_K_per_cm3": 3e+20, "conduction_bottom_at": "zone-boundary point k = (1, 0, 0)", "distance_to_the_next_conduction_band_eV": 0.07, "hole_mass_mₑ": 4.0, "hole_masses_by_direction_mₑ": {"along c": 2.4, "along b": 3.1, "normal to the bc plane": "over 50"}, "hole_density_of_states_mass_mₑ": 6.4, "effective_density_of_valence_states_at_300_K_per_cm3": 4.1e+20, "valence_top_at": "Γ", "distance_to_the_next_valence_band_eV": 0.15}, "ground_state": {"method": "r²SCAN", "program": "dft", "energy_above_hull_meV_per_atom": 20, "magnetic_order": "none"}, "notes_on_the_results": {"notes": ["Electrons, whose edge lies at the zone-boundary point k = (1, 0, 0): 2.42 mₑ along c, 2.99 along b and over 81 normal to the bc plane, with a harmonic mean of 3.95. Their density-of-states mass, with all bands and valleys, is 5.17 mₑ. At the edge's own wavevector, the next band lies 0.31 eV higher. Among the states within 0.1 eV of the edge, that vertical distance falls to about 0.07 eV.", "The valence band comes within 0.02 eV of its top at the zone-boundary point k = (1, 0, 0) too.", "Holes, whose edge lies at Γ: 2.36 mₑ along c, 3.14 along b and 110 normal to the bc plane, with a harmonic mean of 4.00. Their band comes within 0.02 eV of that edge at the zone-boundary point k = (1, 0, 0), where the gap counts as direct. Their density-of-states mass, with all bands and valleys, is 6.42 mₑ. At the edge's own wavevector, the next band lies 0.24 eV lower. Among the states within 0.1 eV of the edge, that vertical distance falls to about 0.15 eV."], "on_the_method": {"known_error": "We have no test on bands as narrow as its electrons' and holes', whose masses depend strongly on the functional, and whose real carriers often hop as small polarons."}}, "run_times": {"this_property": ["r²SCAN single point with band energies, 5 runs (34 atoms, 3×3×3 k-mesh): from 24 s (bands at 39 k-points) to 76 s (bands at 320 k-points) on 16 vCPUs (AMD EPYC), summing to 4.8 min.", "BoltzTraP2, band interpolation and Boltzmann transport (34 atoms, 11 bands, 429 irreducible k-points): 9 s on 4 vCPUs (Intel Xeon).", "Together these used 77 vCPU-minutes."]}}